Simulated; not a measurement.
{"formula": "Y2P4O13", "space_group": "C222_1", "property": "surface energy and band edges", "of": {"face": "(1 0 0)", "termination": "half a plane of O, with 2 O (out of PO2) at 0.90 Å, half a plane of Y2P2O4 at 1.21 Å, P (out of PO2) at 1.46 Å, half a plane of O at 2.41 Å and O at 2.97 Å beneath it as cut"}, "method": {"name": "r²SCAN on a slab, with HSE06 for the band edges that are marked so", "program": "dft", "known_error": "In our tests on ten faces, ionisation energies were on average 0.4 eV off in HSE06 and 0.8 in r²SCAN, and up to 1.1 and 1.7 too low (MgO), and seven faces' affinities 0.3 and 0.4 eV off on average, and up to 0.9 and 1.2; the surface energy is untested."}, "notes": ["The band edges are the crystal's own, and leave out the face's states in the gap.", "The cut isn't flat, but goes round some atoms.", "The cut breaks 8.1 Y–O (2.21 to 2.34 Å) bonds per nm², for the two new faces together.", "The slab is bare and stoichiometric. A learned potential (PET-OMat) chose its cut and starting positions, from which r²SCAN relaxed it, with its middle held. A reconstruction may have been missed.", "The remaining notes are on the crystal's structure and ground state.", "The gap in r²SCAN is typically 20 to 30% too narrow, by our tests."], "caution": "Some of these results are doubtful; see the notes after them.", "structure": {"cell": {"a": 7.041, "b": 17.35, "c": 8.588}, "sites": [["Y", "8c", 0.2502, 0.1465, 0.1467], ["P", "8c", 0.2138, 0.4359, 0.2737], ["P", "8c", 0.2407, 0.1594, 0.5008], ["O", "4b", 0, 0.4109, 0.25], ["O", "8c", 0.0789, 0.3518, 0.9032], ["O", "8c", 0.0787, 0.1574, 0.3828], ["O", "8c", 0.2044, 0.0837, 0.6062], ["O", "8c", 0.2092, 0.1162, 0.8962], ["O", "8c", 0.2336, 0.4797, 0.7017], ["O", "8c", 0.244, 0.2278, 0.6067]], "relaxed_in": "r²SCAN", "starting_structure": "a calculated one from the Materials Project", "slab": {"atoms": 190, "thickness_A": 17.6, "surface_cell": {"a": 8.59, "b": 17.35, "gamma": 90.0}}}, "values": {"surface_energy_J_per_m2": 0.7, "ionisation_energy_eV": 8.56, "electron_affinity_eV": 2.13, "ionisation_energy_hse06_eV": 9.43, "electron_affinity_hse06_eV": 1.82, "gap_at_face_eV": 5.29, "filled_surface_states_above_valence_top_eV": 1.04, "empty_surface_states_below_conduction_bottom_eV": 0.11, "tensile_surface_stress_averaged_over_directions_N_per_m": 0.8, "outer_atoms_move_out_from_slab_middle_A": {"O": -0.15}}, "ground_state": {"method": "r²SCAN", "program": "dft", "energy_above_hull_meV_per_atom": 7, "magnetic_order": "none"}, "notes_on_the_results": {"notes": ["The gap is wider than any in our tests, so the band edges may be off by more than in those.", "Another cut of this face gives 0.73 J/m².", "The remaining notes are on the crystal's structure and ground state.", "Learned potentials relaxed some other structures of this formula and put them higher, and DFT didn't calculate them, so one may still be lower."]}, "run_times": {"this_property": ["The learned potential PET-OMat, first guess at the structure, which DFT may not use (38 atoms): 12 s on 4 vCPUs (AMD EPYC).", "The learned potential PET-OMat, screening and relaxations of candidate slabs, 4 runs: from 2.8 min (at most 128 atoms, 1 face) to 19 min (at most 128 atoms, 11 faces) on 16 vCPUs (AMD EPYC), summing to 37 min.", "r²SCAN relaxation in a fixed cell, 9 runs (cell with vacuum): from 50 s (114 atoms, 6 k-points, 7 steps) to 3.4 min (190 atoms, 2 k-points, 8 steps) on 16 vCPUs (Intel Xeon), summing to 15 min.", "r²SCAN single point, 14 runs: from 14 s (76 atoms, 4 k-points, cell with vacuum) to 3.4 min (190 atoms, 6 k-points, cell with vacuum) on 16 vCPUs (Intel Xeon), summing to 15 min.", "r²SCAN single point, 2 runs (38 atoms): 41 s (3×3×3 k-mesh) and 61 s (36 k-points) on 4 vCPUs (Intel Xeon).", "r²SCAN single point with band energies, 4 runs (cell with vacuum): from 1.7 min (114 atoms, 9 k-points, bands at 16 k-points) to 13 min (190 atoms, 6 k-points, bands at 14 k-points) on 16 vCPUs (Intel Xeon), summing to 23 min.", "r²SCAN single point with band energies (38 atoms, 3×3×3 k-mesh, bands at 1 k-point): 45 s on 4 vCPUs (Intel Xeon).", "HSE06 single point with band energies (38 atoms, 3×3×3 k-mesh, bands at 2 k-points): 68 s on 16 vCPUs (AMD EPYC).", "HSE06 single point, 4 runs (cell with vacuum): from 1.8 min (76 atoms, 4 k-points) to 3.7 min (114 atoms, 2 k-points) on 16 vCPUs (Intel Xeon), summing to 12 min.", "Together these used 28 vCPU-hours.", "These runs were for 5 cuts of its faces together."]}}